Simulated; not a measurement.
{"material": "amorphous Ta₆₁Al₁₉Nb₁₂Si₈ oxide", "nominal_atomic_percent": {"Al": 5.81, "Nb": 3.67, "O": 69.42, "Si": 2.45, "Ta": 18.65}, "how_its_cells_were_made": "The learned potential PET-MAD-S 1.6 cooled 6 melts of about 99 atoms (starting temperature 4000 to 4400 K) at 89 to 97 K/ps, with its pressure corrected to DFT's, to 45% of their starting temperature, and then to 300 K in a few ps. VASP, in r²SCAN+rVV10 without spin, then relaxed each glass's atoms and volume at 0 K. Springs kept the hot anions from pairing. So fast a quench leaves more disorder than a real glass has, and the composition may really crystallise or unmix.", "cell": "Number 5 of 6. One cell's values scatter about the glass's.", "atoms_in_the_cell": {"Al": 6, "Nb": 3, "O": 68, "Si": 2, "Ta": 19}, "structure": {"method": "A learned potential's quench, last relaxed in r²SCAN+rVV10 by our DFT code.", "cubic_cell_side_angstrom": 10.934, "positions_angstrom": {"Al": [[10.85, 7.9, 2.91], [5.3, 5.16, 0.12], [6.54, 3.5, 2.67], [7.29, 2.71, 10.9], [0.86, 5.47, 3.89], [6.2, 4.86, 5.52]], "Nb": [[3.51, 9.19, 10.22], [5.22, 10.83, 5.68], [10.07, 3.64, 1.64]], "O": [[5.1, 8.92, 9.22], [1.62, 10.46, 1.75], [2.87, 4.05, 7.7], [9.71, 2.35, 5.21], [6.33, 10.02, 7.09], [7.16, 9.92, 2.05], [9.93, 7.16, 7.42], [2.39, 5.28, 9.96], [4.32, 6.85, 7.39], [5.05, 10.14, 3.68], [3.09, 0.02, 10.43], [0.41, 6.95, 9.88], [4.88, 4.01, 3.01], [7.04, 0.8, 5.36], [2.4, 8.57, 8.89], [6.33, 1.69, 2.89], [4.52, 4.1, 5.94], [1.9, 5.43, 2.4], [7.37, 3.09, 9.15], [2.75, 7.92, 0.51], [0.57, 0.61, 3.96], [5.15, 9.42, 0.74], [9.0, 5.45, 9.54], [0.66, 0.83, 10.37], [1.85, 2.53, 5.89], [3.03, 2.72, 0.79], [9.88, 1.74, 8.42], [2.2, 5.52, 4.99], [4.48, 1.6, 5.26], [5.89, 6.8, 10.91], [9.15, 4.25, 7.26], [8.4, 7.91, 0.11], [8.96, 5.45, 1.47], [8.4, 3.07, 2.55], [5.14, 2.46, 7.91], [8.82, 0.59, 3.32], [2.12, 1.5, 8.22], [3.74, 8.11, 3.12], [1.27, 8.53, 6.43], [0.47, 0.29, 6.55], [9.34, 8.67, 2.53], [0.37, 2.23, 1.56], [10.87, 3.97, 3.52], [9.86, 9.52, 5.01], [6.62, 4.7, 7.28], [3.98, 0.18, 7.12], [9.08, 2.98, 10.91], [7.14, 7.33, 7.95], [7.06, 8.8, 4.62], [1.23, 8.89, 3.54], [0.41, 3.95, 8.86], [0.25, 7.24, 1.32], [10.67, 6.69, 4.07], [0.2, 4.83, 0.53], [2.73, 10.44, 4.8], [5.18, 4.52, 9.48], [4.7, 8.77, 5.78], [6.43, 3.96, 0.91], [3.8, 0.49, 1.99], [1.64, 6.11, 7.59], [7.74, 6.05, 5.53], [6.42, 1.22, 0.29], [3.77, 5.39, 0.98], [0.03, 9.66, 8.63], [6.98, 3.67, 4.47], [2.22, 2.84, 3.39], [6.4, 7.31, 2.55], [5.14, 6.27, 4.96]], "Si": [[1.73, 4.81, 8.59], [6.02, 3.71, 8.42]], "Ta": [[2.99, 9.88, 3.07], [8.39, 6.06, 7.2], [1.85, 6.24, 0.56], [8.09, 1.99, 4.38], [3.55, 2.08, 6.91], [5.37, 7.94, 4.1], [1.91, 1.09, 0.79], [0.63, 7.92, 8.15], [5.75, 0.3, 1.77], [0.79, 9.91, 5.24], [9.5, 3.54, 8.94], [3.39, 5.53, 6.39], [0.67, 2.32, 4.52], [8.47, 9.71, 3.73], [9.66, 6.48, 0.12], [6.65, 8.17, 0.93], [5.62, 8.33, 7.55], [0.48, 0.63, 8.45], [3.23, 3.9, 2.24]]}}, "density": {"method": "The volume that VASP's r²SCAN+rVV10 gave after the learned potential's quench.", "known_error": "It was 4% from the measured density (root mean square) in 45 oxide glasses and dense films.", "g_per_cm3": 6.38}, "thermal_conductivity": {"method": "Calculated by the harmonic theory of Allen and Feldman, in r²SCAN+rVV10 without spin, by our plane-wave PAW DFT code. That relaxed the cell's atoms again at its volume, to 0.003 eV/Å, and found its force constants by perturbation theory, at 500 eV and Γ. They were interpolated to 4×4×4 wavevectors, with the long-ranged forces of the Born charges. A mode's diffusivity sums its couplings to the others by the heat flux, and we gave that sum's delta function a Gaussian's standard deviation of 1.3 meV, which is four spacings of the lower half of the modes. The modes have Bose–Einstein statistics, and the structure is frozen at every temperature. Anharmonicity, the long free paths of sound waves, any electrons' heat and a film's interfaces are left out.", "known_error": "It usually reads low, and it failed its check on films. For about 55 bulk oxide glasses at room temperature, it gave a median 0.8 of the measured value, and 0.65 to 1.1 for eight in ten. About a quarter of those were measured as diffusivities, which we multiplied by our own heat capacities. For 19 oxide and nitride films the median was 0.8 too, but that range was 0.5 to 1.6, and it predicted the changes between one laboratory's films no better than assuming none. In–Zn and In–Ga–Zn oxides read 0.45 to 0.75, and no oxide of Hf or Zr could be checked. Other temperatures are nearly unchecked, and the cold values can be much lower still, as Si₃N₄'s was at 100 K.", "at_300_k_w_per_m_k": 0.669, "along_x_y_and_z_at_300_k_w_per_m_k": [0.689, 0.662, 0.655], "by_temperature_w_per_m_k": {"100 K": 0.329, "150 K": 0.454, "200 K": 0.548, "250 K": 0.617, "300 K": 0.669, "400 K": 0.737, "500 K": 0.777, "600 K": 0.802}}, "dielectric_response": {"method": "Perturbation theory in r²SCAN+rVV10 by our DFT code, on a shifted 2×2×2 mesh, with the ions' part from the harmonic modes at Γ. One soft mode can dominate that part in a cell.", "known_error": "These weren't themselves checked against measurements. In 356 oxide cells both constants were a median 2% above those of a method in VASP, whose static constant erred by about 25% against measured oxides. That one was 1.6 to 1.8 times too high for five of nine films with much La or Zr, and only 0.4 to 0.6 of the four highest measured constants, those of Nb₂O₅, SrTa₂O₆, LaLuO₃ and a bismuth borate.", "electronic_dielectric_constant": 3.96, "static_dielectric_constant": 16.1, "mean_born_charges_e": {"Al": 3.15, "Nb": 5.94, "O": -2.3, "Si": 3.74, "Ta": 5.91}}, "run_times": ["r²SCAN+rVV10 relaxation, perturbation theory with a field and Allen–Feldman sums in our DFT code (98 atoms): 497 s on 16 vCPUs (AMD EPYC)."]}